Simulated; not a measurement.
{"formula": "BaMnS3", "space_group": "P6_3/mmc", "property": "band gap", "method": {"name": "HSE06, without phonons or spin–orbit coupling", "program": "dft", "known_error": "In our tests on 44 magnetic insulators of 3d metals, HSE06 missed the measured gap, mostly an edge of absorption, by 0.7 eV on average, and was usually too wide."}, "notes": ["Whether the gap is direct is judged in the zone of the magnetic cell, which is twice as large as the crystal's primitive cell and folds its bands.", "HSE06 can hold up moments and open a false gap in a compound that is really a metal, as many with one d electron or a mixed valence are.", "The remaining notes are on the crystal's structure and ground state.", "r²SCAN can choose the wrong magnetic order, or give one to a crystal that really has none."], "caution": "The crystal's structure or ground state is in some doubt; see the notes after the results.", "values": {"band_gap_eV": 0.62, "gap_type": "direct", "least_direct_gap_eV": 0.62}, "structure": {"cell": {"a": 6.7, "c": 5.747}, "sites": [["Ba", "2c", "1/3", "2/3", 0.25], ["Mn", "2a", 0, 0, 0], ["S", "6h", 0.8404, 0.6808, 0.25]], "relaxed_in": "r²SCAN", "starting_structure": "a calculated one, made by putting other elements into a structure from the Materials Project or the Crystallography Open Database and relaxing it with the learned potential PET-OMat"}, "ground_state": {"method": "r²SCAN", "program": "dft", "energy_above_hull_meV_per_atom": 5, "band_gap_eV": 0.22, "magnetic_order": "antiferromagnetic"}, "notes_on_the_results": {"notes": ["The remaining notes are on the crystal's structure and ground state.", "The crystal lies 5 meV per atom above another structure of this formula, one from OQMD in space group Pnma.", "Calculated moments can open a gap as narrow as this crystal's in one that is really a metal, as r²SCAN's do in TaSe₂, though a real gap may also be wider."]}, "run_times": {"this_property": ["HSE06 single point with band energies, 2 runs (20 atoms, 18 k-points, spin-polarised): 44 s (bands at 4 k-points) and 70 s (bands at 5 k-points) on 16 vCPUs (AMD EPYC).", "PBEsol+U single point, 6 runs (20 atoms, 8 k-points, spin-polarised): 9 to 14 s each on 4 vCPUs (AMD EPYC), summing to 72 s.", "PBEsol+U search for the lowest filling of the orbitals (20 atoms, 8 k-points, spin-polarised, light settings): 9 s on 4 vCPUs (AMD EPYC).", "HSE06 single point with band energies (20 atoms, 18 k-points, bands at 4 k-points, spin-polarised): 5.0 min on 16 vCPUs (AMD EPYC).", "Together these used 1.9 vCPU-hours."]}}